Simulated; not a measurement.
{"formula": "Na3Pr(BO3)2", "space_group": "P2_1/c", "property": "band gap under pressure", "method": {"name": "r²SCAN, from cells of slightly less and more volume with the shape and atoms relaxed, at 0 K", "program": "our DFT code", "known_error": "In our tests of r²SCAN on nine mostly stiff crystals without moments, the gap's dE/d ln V was on average 1.0 eV from the measured one and its dE/dP 7 meV per GPa, though a soft crystal's error per GPa can be many times that; none of those tests used our PAW files with 4f in the core."}, "notes": ["With 4f held in the core, the band edges are those of the other electrons, and the real crystal may have a 4f level between them.", "The remaining notes are on the crystal's structure and ground state.", "Pr is calculated as trivalent, with its 4f electrons held in the core, so their moment and levels are left out. Its PAW file is pslibrary's, regenerated with an added f projector that was set by agreement with VASP.", "Pr's filled 4f level can really lie above the anions' bands, and narrow the gap greatly.", "The gap in r²SCAN is usually too narrow, unless a real 4f level lies inside it."], "structure": {"cell": {"a": 6.667, "b": 8.786, "c": 12.099, "beta": 122.75}, "sites": [["Na", "4e", 0.0804, 0.1845, 0.1057], ["Na", "4e", 0.0799, 0.0617, 0.3889], ["Na", "4e", 0.3221, 0.7318, 0.842], ["Pr", "4e", 0.4854, 0.616, 0.6437], ["B", "4e", 0.0827, 0.1007, 0.8612], ["B", "4e", 0.3634, 0.5656, 0.1219], ["O", "4e", 0.1104, 0.6023, 0.6283], ["O", "4e", 0.1223, 0.2166, 0.798], ["O", "4e", 0.2448, 0.5206, 0.41], ["O", "4e", 0.2919, 0.083, 0.6146], ["O", "4e", 0.3082, 0.6497, 0.0133], ["O", "4e", 0.4881, 0.6348, 0.2456]], "relaxed_in": "r²SCAN", "starting_structure": "a measured one from the Crystallography Open Database"}, "values": {"gap_slope_with_pressure_meV_per_GPa": 83.7, "gap_slope_with_log_volume_eV": -5.36, "least_direct_gap_slope_with_log_volume_eV": -5.36, "hydrostatic_bulk_modulus_GPa": 64.1}, "ground_state": {"method": "r²SCAN", "program": "our DFT code", "energy_above_hull_meV_per_atom": 0, "band_gap_eV": 4.51, "magnetic_order_without_4f_moments": "none"}, "notes_on_the_results": {"notes": ["With 2% less and more volume (steps of 0.02 in ln V), and the shape and atoms relaxed, the pressure changes by +1.37 and −1.19 GPa, which is a bulk modulus of 64.1 GPa. Each 1% of volume changes a by 0.26%, b by 0.38% and c by 0.19%, and the angles too.", "The r²SCAN gap changes by +112 meV when squeezed and by −103 meV when stretched, so dE/d ln V is −5.36 eV and dE/dP is 83.7 meV per GPa.", "The gap stays direct, so the least direct gap has nearly the same slope."]}, "run_times": {"this_property": ["Our DFT code, r²SCAN relaxation in a fixed cell, 9 runs (48 atoms, 72 k-points): from 41 s to 3.4 min (both of those: 5 steps) on 16 vCPUs, summing to 12 min.", "Our DFT code, r²SCAN single point with band energies, 3 runs (48 atoms, bands at 38 k-points): from 16 s (16 k-points) to 20 s (24 k-points) on 16 vCPUs (AMD EPYC), summing to 53 s.", "Together these used 3.5 vCPU-hours."]}}